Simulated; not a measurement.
{"formula": "CaFe3Ti4O12", "space_group": "Im-3", "property": "vacancy", "of": {"defect": "Ti vacancy", "charge": 0}, "method": {"name": "r²SCAN+U (U = 2.5 eV on Fe and 1.4 eV on Ti) supercell, relaxed in a fixed cell", "program": "dft", "known_error": ""}, "notes": ["It is in a ferromagnetic supercell of 80 atoms that repeats every 10.6 Å.", "With a U, the energy of elemental Ti has a shift that is fitted to measured formation enthalpies.", "In the compound the chemical potential of Ti is at most its element's, and wherever it is lower, the vacancy costs less by as much.", "Only the neutral defect was calculated, though in a crystal with a gap a charged one may cost less.", "The remaining notes are on the crystal's structure and ground state.", "The measured crystal that matches it was made under high pressure, and may be only metastable at normal pressure.", "In our tests on oxides, the gap in r²SCAN with a U missed measured ones by 0.5 eV on average, and was about as often too wide as too narrow.", "r²SCAN+U can choose the wrong magnetic order, or give one to a crystal that really has none."], "caution": "Some of these results are doubtful; see the notes after them.", "values": {"formation_energy_with_its_atom_put_in_its_element_eV": 7.74, "element_as": "Ti's fitted energy", "change_of_net_moment_muB": 4.0}, "structure": {"cell": {"a": 7.48}, "sites": [["Ca", "2a", 0, 0, 0], ["Fe", "6b", 0, 0.5, 0.5], ["Ti", "8c", 0.25, 0.25, 0.25], ["O", "24g", 0, 0.1882, 0.2986]], "relaxed_in": "r²SCAN+U (U = 2.5 eV on Fe and 1.4 eV on Ti)", "starting_structure": "a measured one from the Crystallography Open Database"}, "ground_state": {"method": "r²SCAN+U", "program": "dft", "energy_above_hull_meV_per_atom": 29, "magnetic_order": "ferromagnetic", "kind_of_order_is_decided_in_this_method": false}, "notes_on_the_results": {"notes": ["Those differ slightly, which adds to the error of any difference between the runs, and can by itself fail a check.", "Relaxing moves the nearest atoms: 6 O by 0.17 Å outwards on average. The distances that shorten by 0.4 Å or more, to under 3.6 Å, are 4 Fe–O from 2.78 to 2.08 Å, 1 Ca–Fe from 3.74 to 3.33 Å, 4 Fe–O from 2.78 to 2.22 Å and 4 Fe–Fe from 3.74 to 3.15 Å. Further out, 1 Ca and 4 Fe move by 0.6 Å.", "The crystal's gap in r²SCAN+U is 1.55 eV, and the vacancy leaves 1.0 empty states in it, about 1.2 eV above the valence band. Further empty levels lie down to about 0.2 eV under the conduction band, and its filled levels lie up to about 0.1 eV above the valence band.", "If Ti's charge in the crystal is +4, as was assumed, its vacancy leaves four holes. A U can hold them on single atoms, so relaxations were started with them on chosen atoms, and with none chosen. In the lowest, they go mainly to 4 Fe at 3.2 Å from the empty site. The moment within those atoms' spheres is 3.9 to 4.0 μB, against 3.4 in the crystal. Of the three starts, one ended in that state. The start on 3 Fe at 3.2 Å and 1 Fe at 6.2 Å ended with them on 4 Fe at 3.2 Å, 0.10 eV higher. The start with none chosen ended with them partly on 6 Fe at 3.2 Å, 0.76 eV higher. No start put a lone hole on a single anion. Other placements may be lower.", "The vacancy is set against the supercell relaxed without it, which lies 0.04 eV under the undistorted crystal. A learned potential (PET-OMat) gave DFT its first guess. It finds the crystal itself ready to distort, as DFT does, so it didn't look for other minima, and one may be lower. Four further starting structures for DFT had a new bond or two between the vacancy's anions, or one anion moved into the empty site. Those gave no clearly lower form. Also relaxed: the same site from a starting structure with bonded anions, 3.13 eV higher (its largest move is O's 1.87 Å and its shortest new contact is O–O at 1.44 Å); the same site from a starting structure with bonded anions, 3.22 eV higher (its largest move is O's 1.18 Å and its shortest new contact is O–O at 1.49 Å); the same site from a starting structure with bonded anions, 7.49 eV higher (its largest move is O's 1.07 Å, its shortest new contact is O–O at 1.49 Å and its highest filled level lies about 0.3 eV above the valence band).", "The remaining notes are on the crystal's structure and ground state.", "The magnetic order is undecided, since the lowest states are too close to rank with confidence.", "The gap depends on the order: in r²SCAN+U and on the same k-points, another state, with opposed spins and no net moment, has a gap that is 0.12 eV wider."]}, "run_times": {"this_property": ["The learned potential PET-OMat, relaxations of a supercell with a vacancy (79 atoms, 1 defect position): 71 s on 16 vCPUs (AMD EPYC).", "r²SCAN+U relaxation in a fixed cell, 17 runs (2×2×2 k-mesh, spin-polarised): from 3.1 min (80 atoms, 6 steps) to 12 min (79 atoms, 31 steps) on 16 vCPUs, summing to 2.2 h.", "r²SCAN+U single point, 2 runs (20 atoms, spin-polarised): 6 s (32 k-points) and 23 s (108 k-points) on 4 vCPUs (Intel Xeon).", "r²SCAN+U single point, 2 runs (3×3×3 k-mesh, spin-polarised): 1.8 min (79 atoms) and 3.0 min (80 atoms) on 16 vCPUs (AMD EPYC).", "r²SCAN+U relaxation in a fixed cell (79 atoms, 2×2×2 k-mesh, spin-polarised, 10 steps): 12 min on 16 vCPUs (AMD EPYC).", "Together these used 39 vCPU-hours.", "Its runs, timed or not, include those on the perfect crystal, but not any shared ones behind its element's energy."]}}